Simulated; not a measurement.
{"formula": "HfTi2Ag", "space_group": "P4/mmm", "property": "relaxed structure and formation energy", "method": {"name": "r²SCAN", "program": "dft", "known_error": "On alloys and other crystals with few anions or none in our tests, it missed measured formation enthalpies by 0.05 eV per atom and volumes by 1.5% on average. Its competing phases and elements may have used any of our builds. Put on one zero, their energies agreed within 0.13 meV per atom in nine of ten, but about one magnetic run in fifty ended in another state."}, "notes": ["A learned potential took the relaxation's first steps, and DFT finished it. No distortion of lower symmetry was looked for, except any that an order of spins or orbitals brings, so the crystal may be unstable against one.", "The values with spin–orbit coupling rest on a further run, with no atom moved and the spins started along c. All the others leave it out.", "The hull is built from a list of measured and predicted phases of these elements, in the same method. Most of those were relaxed by a learned potential and then loosely by DFT, which in a few left the potential's cell as it was.", "In our tests the cohesive energies of 22 transition metals missed by 0.4 eV per atom on average, and a compound carries its elements' errors in proportion.", "The states at the Fermi level are averaged over about 0.1 eV.", "The formation energy is relative to hcp Hf, ω-Ti (lower in r²SCAN than its usual form) and fcc Ag.", "Our list of phases has no other structure of this formula, so none was compared."], "caution": "Some of these results are doubtful; see the notes after them.", "values": {"formation_energy_eV_per_atom": 0.029, "energy_above_hull_meV_per_atom": 85, "cohesive_energy_eV_per_atom": 4.62, "band_gap_eV": 0.0, "states_at_fermi_level_per_eV_per_atom": 0.73, "unenhanced_sommerfeld_coefficient_mJ_per_K2_per_mol_of_atoms": 1.71, "density_g_per_cm3": 8.54, "volume_Å3_per_atom": 18.58, "magnetic_order": "antiferromagnetic", "kind_of_order_is_decided_in_this_method": true, "net_moment_μB_per_formula_unit": 0.0, "formation_energy_with_spin_orbit_eV_per_atom": 0.022, "band_gap_with_spin_orbit_eV": 0.0, "states_at_fermi_level_with_spin_orbit_per_eV_per_atom": 0.77, "dimensions_of_bonding": 3, "is_polar": false, "nearest_neighbours_Å": {"Ti–Ag": 2.9, "Hf–Ti": 2.98}, "neighbours": {"Hf": "8 Ti at 2.98 Å and 4 Hf at 3.05 Å [cuboctahedron]", "Ti": "4 Ag at 2.90 Å, 4 Hf at 2.98 Å and 4 Ti at 3.05 Å [cuboctahedron]", "Ag": "8 Ti at 2.90 Å and 4 Ag at 3.05 Å [cuboctahedron]"}, "shortest_distances_of_other_pairs_Å": {"Hf–Ag": 3.99}, "lowest_mixture_of_other_formulas": [{"formula": "Hf2Ag", "space_group": "I4/mmm", "share_of_atoms": 0.375, "formation_energy_eV_per_atom": -0.105, "structure_is_from": "the Materials Project"}, {"formula": "Ti2Ag", "space_group": "I4/mmm", "share_of_atoms": 0.375, "formation_energy_eV_per_atom": -0.043, "structure_is_from": "the Materials Project"}, {"formula": "Ti", "share_of_atoms": 0.25}], "energy_above_that_mixture_meV_per_atom": 85}, "structure": {"cell": {"a": 3.052, "c": 7.98}, "sites": [["Hf", "1a", 0, 0, 0], ["Ti", "2h", 0.5, 0.5, 0.258], ["Ag", "1b", 0, 0, 0.5]], "relaxed_in": "r²SCAN", "before_relaxation": {"source": "a calculated one from the Alexandria database", "space_group": "P4/mmm", "cell": {"a": 3.044, "c": 8.026}, "sites": [["Hf", "1a", 0, 0, 0], ["Ti", "2h", 0.5, 0.5, 0.2562], ["Ag", "1b", 0, 0, 0.5]]}}, "notes_on_the_results": {"notes": ["DFT often gives a metal weak moments that the real one lacks, so this one's may not be real."]}, "run_times": {"relaxation_and_ground_state": ["The learned potential PET-MAD, first guess at the structure, which DFT may not use (4 atoms): 15 s on 4 vCPUs (AMD EPYC).", "r²SCAN single point, 12 runs: from 4 s (4 atoms, 512 k-points, light settings) to 81 s (8 atoms, 243 k-points, spin-polarised, light settings) on 4 vCPUs, summing to 4.4 min.", "r²SCAN single point (8 atoms, 1,728 k-points, spin-polarised): 24 s on 16 vCPUs (AMD EPYC).", "r²SCAN relaxation, 4 runs (4 atoms, 486 k-points): from 11 s (2 steps) to 39 s (spin-polarised, 6 steps) on 4 vCPUs, summing to 78 s.", "r²SCAN relaxation, 3 runs: from 7 s (4 atoms, 2,890 k-points, 4 steps) to 19 s (8 atoms, 243 k-points, spin-polarised, 5 steps) on 16 vCPUs, summing to 36 s.", "r²SCAN single point with band energies (8 atoms, 1,728 k-points, bands at 172 k-points, spin-polarised): 56 s on 16 vCPUs (Intel Xeon).", "r²SCAN single point with density of states (8 atoms, 147 k-points, 1,176-point k-mesh for the density of states, spin-polarised): 8 s on 16 vCPUs (AMD EPYC).", "r²SCAN+SOC single point with density of states (8 atoms, 147 k-points, 1,176-point k-mesh for the density of states): 38 s on 16 vCPUs (Intel Xeon).", "Together these used 67 vCPU-minutes."]}}